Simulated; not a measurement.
{"formula": "ScCo6Al5", "space_group": "Cmmm", "property": "magnetic ground state among collinear orders", "method": {"name": "r²SCAN", "program": "dft", "known_error": "On metals of V to Ni other than oxides and halides in our tests, it told rightly whether a magnet has a net moment or is an antiferromagnet in 82 of 96, made strong magnets' net moments 14% too large on average, and gave moments to 13 of 22 that have no magnetic order. Its competing phases and elements may have used any of our builds. Put on one zero, their energies agreed within 0.13 meV per atom in nine of ten, but about one magnetic run in fifty ended in another state."}, "notes": ["The moments are spins alone, and a site's is that within a sphere whose radius is about 0.4 of its atom's shortest bond.", "A label such as Co1 counts that element's sites, in the structure's order.", "r²SCAN puts the magnetic metals Cr, Fe and Co too low in energy beside many of their compounds, so one that has been made can seem unstable, most of all where that element is among its competing phases.", "Plain r²SCAN's moments in the antiferromagnetic metals that we tested were about right where the measured ones are large, but 1 to 2 μB too high where those are about 2 μB or less. Plain r²SCAN also gives moments, small or large, to many metals that have no magnetic order."], "caution": "Some of these results are doubtful; see the notes after them.", "values": {"magnetic_order": "antiferromagnetic", "kind_of_order_is_decided_in_this_method": true, "net_moment_μB_per_formula_unit": 0.0, "site_moments_μB": {"Co1": [0.64, -0.64], "Co2": [0.66, -0.66]}, "list_of_orders": [{"order": "spins opposed in all of the Co2–Co2 pairs at 2.80 Å, none of the Co1–Co1 pairs at 2.80 Å, none of the Co2–Co2 pairs at 2.84 Å and all of the Co1–Co2 pairs at 2.88 Å", "energy_meV_per_magnetic_atom": -10.1}, {"order": "spins opposed in all of the Co2–Co2 pairs at 2.80 Å, none of the Co1–Co1 pairs at 2.80 Å, none of the Co2–Co2 pairs at 2.84 Å and half of the Co1–Co2 pairs at 2.88 Å (0.2 to 0.8 μB on Co)", "energy_meV_per_magnetic_atom": -6.9}, {"order": "spins opposed in all of the Co2–Co2 pairs at 2.80 Å, none of the Co1–Co1 pairs at 2.80 Å, none of the Co2–Co2 pairs at 2.84 Å and half of the Co1–Co2 pairs at 2.88 Å", "energy_meV_per_magnetic_atom": -6.6}, {"order": "spins opposed in none of the Co2–Co2 pairs at 2.80 Å, none of the Co1–Co1 pairs at 2.80 Å, none of the Co2–Co2 pairs at 2.84 Å and all of the Co1–Co2 pairs at 2.88 Å (0.4 μB on Co)", "energy_meV_per_magnetic_atom": 0}, {"order": "the ground state's order (spins opposed in half of the Co2–Co2 pairs at 2.80 Å, all of the Co1–Co1 pairs at 2.80 Å, all of the Co2–Co2 pairs at 2.84 Å and half of the Co1–Co2 pairs at 2.88 Å)", "energy_meV_per_magnetic_atom": 2.6}]}, "structure": {"cell": {"a": 4.091, "b": 12.275, "c": 5.733}, "sites": [["Sc", "2a", 0, 0, 0], ["Co", "4l", 0, 0.5, 0.2609], ["Co", "8n", 0, 0.1702, 0.2572], ["Al", "2d", 0, 0, 0.5], ["Al", "4i", 0, 0.3314, 0], ["Al", "4j", 0, 0.3347, 0.5]], "relaxed_in": "r²SCAN", "starting_structure": "a calculated one from the Alexandria database"}, "ground_state": {"method": "r²SCAN", "program": "dft", "energy_above_hull_meV_per_atom": 21}, "notes_on_the_results": {"notes": ["By their coarse meshes of k-points, the list's energies can be several meV off.", "Spins are opposed in all of the Co1–Co1 pairs at 2.74 Å and in all of the Co2–Co2 pairs at 2.78 Å.", "This is the lowest state found from 35 collinear starts. The list's distances and energies, per Co, are from rougher runs with fewer k-points, on the structure relaxed from parallel spins. With the two compared states relaxed and with the full k-points, this state lies 12.5 meV per Co below the state that parallel spins led to. The order that is lowest in the list ends 1.8 meV per Co above this one. Some spins of a parallel start turned over by themselves, so there is no relaxed parallel state to compare with. The list leaves out further states, from −4.9 up.", "In its magnetic order, a distortion strains the crystal by up to 1.4%, which is averaged out in the structure that is given."]}}